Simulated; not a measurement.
{"material": "Al0.67Sc0.33N with B on 8.33% of the cation sites, as a (0001) film at -3% biaxial strain", "series": ["Wurtzites with 4 B on cation sites, in a cell of 48 formula units, as a film at -3% strain: the host changes", "Al0.67Sc0.33N with 4 B on cation sites, in a cell of 48 formula units, as a film: the strain changes", "Al0.67Sc0.33N with 4 X on cation sites, in a cell of 48 formula units, as a film at -3% strain: the element X changes", "Al0.67Sc0.33N with n B on cation sites, in a cell of 48 formula units, as a film at -3% strain: the number n changes"], "method": "Plane-wave PAW DFT in our DFT code, with static nuclei, in a neutral periodic cell of 48 formula units, Al28Sc16B4N48. Structures were searched with the learned potential PET-MAD, which also proposed the steps, and relaxed on r²SCAN+rVV10's forces at the k-point (¼, ¼, ¼). Values in r²SCAN, PBEsol and LDA are each relaxed again in that functional, on its own lattice, and HSE06's are single points on the r²SCAN+rVV10 structures. Energies, gaps and charges are taken on four k-points that include Γ, after a search for lower electronic states, which also tries spin in the main method, and in the others if the gap is narrow. A gap is between the last filled and the first empty level there, a defect's included. The smooth cutoff is centred at 570 eV, or 510 eV in HSE06. The film is a bulk cell with no surfaces, whose plane is held at this strain from the same composition's stress-free wurtzite phase (positive is tensile). Its height is free. The cations are in one fixed quasi-random arrangement. Coordinations are Hoppe's effective ones, with their weighted bond lengths. The dopants' and vacancies' sites aren't searched again in the reversed state, so it can differ in energy. Uniform reversal is a climbing elastic band on which the columns of atoms along c are held in step. The atoms are otherwise free. A barrier is its top over the starting state. That top wasn't tested for a second unstable direction, so a lower way may lie beside it. The polarisation is half the charge that a reversal moves along c, by Berry phases. Those phases, and the images' and the reversed state's energies, are at (¼, ¼, ¼). The steepest slope is the field along c at which the band's own path would run downhill throughout. Nothing is relaxed in a field, so it only estimates the intrinsic coercive field. Real films switch by nuclei and moving walls, at lower fields. The free path holds no atoms, and its barrier depends on the cell's size. It was searched with PET-MAD, on which its way between the saddles rests. The other methods have only the saddle that is highest in the main one.", "known_errors": ["The checks against measurements give mean differences, for r²SCAN+rVV10 unless another method is named. Our marks were set beforehand. A value's is in brackets, and changes between compositions or stresses have to be within 50% of their size, with 80% going the right way.", "The polarisation, against the remanent one of AlScN, AlBN, AlYN, AlGdN, GaScN and ZnMgO films: 7% off on 15 values (mark 10%); the changes are 37% off; 6 of 6 go the right way. This met our marks.", "The steepest slope of a uniform reversal's energy against its polarisation, in stress-free cells, against alloy films' coercive fields: 4.0 times as large on 9 values (mark 50%). This missed our marks. In clamped AlScN it's 6 times. Films switch by nuclei and moving walls.", "That slope's relative changes, against those of coercive fields: the changes are 39% off; 12 of 14 go the right way. This met our marks.", "Barriers have no measured values. Other dopants weren't checked, nor the effects of vacancies.", "VASP's r²SCAN+rVV10 differs by 1% on 6 barriers (of 228 meV per formula unit on average).", "In undoped crystals, on 24 barriers (of 409 meV per formula unit on average), the differences from the RPA are 3% for r²SCAN+rVV10, 4% for r²SCAN, 8% for PBEsol, 4% for LDA and 2% for HSE06.", "The free path is searched twice, the second time harder, and the lower sound one is kept. ", "Our DFT code warns that the Berry phases' mesh is coarse, but 2×2×4 k-points changed 7 polarisations by 0.2% at most.", "Another quasi-random arrangement of the dopants changed 12 uniform barriers by 4% on average, and 19 meV per formula unit at most."], "starting_state": {"r²SCAN+rVV10": {"a_A": 3.148, "c_A": 5.095, "c_over_a": 1.619, "mean_u": 0.3895, "least_and_most_buckling_of_a_column_A": [-0.13, 0.88], "volume_per_cation_site_A3": 21.86, "by_element": {"Al": {"coordination": 4.0, "bond_A": 1.88, "bader_charge_e": 2.5}, "Sc": {"coordination": 4.0, "bond_A": 2.062, "bader_charge_e": 1.88}, "B": {"coordination": 3.0, "bond_A": 1.498, "bader_charge_e": 2.25}, "N": {"coordination": 3.1, "bond_A": 1.823, "bader_charge_e": -2.27}}, "mean_stress_in_the_plane_GPa": -9.8}, "gap_eV": {"r²SCAN+rVV10": 3.0, "HSE06": 3.87}}, "uniform_reversal": {"by the layered hexagonal structure": {"motion": "Each buckled layer flattens, and buckles the other way.", "barrier_meV_per_formula_unit": {"r²SCAN+rVV10": 344.9, "r²SCAN": 352.5, "PBEsol": 304.0, "LDA": 301.9, "HSE06": 342.2}, "polarisation_uC_per_cm2": {"r²SCAN+rVV10": 118.4, "r²SCAN": 119.5, "PBEsol": 117.0, "LDA": 118.1}, "steepest_slope_as_a_field_there_and_back_MV_per_cm": {"r²SCAN+rVV10": [31.4, 29.9], "r²SCAN": [32.9, 30.9], "PBEsol": [27.9, 26.6], "LDA": [28.3, 27.0]}, "reversed_state's_energy_meV_per_formula_unit": {"r²SCAN+rVV10": 16.8, "r²SCAN": 9.9, "PBEsol": 13.7, "LDA": 13.4}, "r²SCAN+rVV10": {"anions'_mean_travel_against_the_cations_A": 1.105, "effective_charge_of_an_anion_over_that_travel_e": -2.92, "images": {"charge_switched_uC_per_cm2": [0.0, 3.2, 11.3, 27.2, 52.6, 84.4, 120.3, 148.4, 176.1, 201.6, 221.1, 231.6, 236.8], "energy_meV_per_formula_unit": [0.0, 5.0, 30.2, 93.5, 197.9, 301.6, 344.5, 317.8, 243.1, 146.0, 69.5, 28.9, 16.8], "largest_force_left_eV_per_A": 0.06}}, "top": {"r²SCAN+rVV10": {"a_A": 3.148, "c_A": 4.805, "c_over_a": 1.526, "mean_u": 0.4986, "least_and_most_buckling_of_a_column_A": [-0.41, 0.33], "volume_per_cation_site_A3": 20.62, "by_element": {"Al": {"coordination": 3.3, "bond_A": 1.81, "bader_charge_e": 2.51}, "Sc": {"coordination": 3.9, "bond_A": 2.021, "bader_charge_e": 1.85}, "B": {"coordination": 2.9, "bond_A": 1.498, "bader_charge_e": 2.23}, "N": {"coordination": 2.9, "bond_A": 1.785, "bader_charge_e": -2.27}}, "mean_stress_in_the_plane_GPa": -28.8}, "gap_eV": {"r²SCAN+rVV10": 2.22, "HSE06": 3.0}}}}, "lowest_free_path_found": {"search": "PET-MAD relaxed 10 paths, towards 1 reversed state. The one that was kept, by its r²SCAN+rVV10 top, began as the route by the layered hexagonal structure, taken by single columns. It has 15 high summits in PET-MAD, of which r²SCAN+rVV10 refined 1.", "barrier_meV_per_formula_unit": {"r²SCAN+rVV10": 39.4, "r²SCAN": 35.8, "PBEsol": 39.9, "LDA": 43.4, "HSE06": 36.7}, "PET-MAD": {"deepest_well_on_the_way_under_both_polar_states_meV_per_formula_unit": 20}, "r²SCAN+rVV10": {"barrier_eV_per_cell": 1.89, "barrier_over_the_lowest_uniform_one": 0.11, "columns_at_the_top": {"under a fifth of the way": 2, "on their way": 1, "over four fifths of the way": 21}}, "top": {"r²SCAN+rVV10": {"a_A": 3.148, "c_A": 5.242, "c_over_a": 1.665, "mean_u": 0.5885, "least_and_most_buckling_of_a_column_A": [-0.75, 0.68], "volume_per_cation_site_A3": 22.49, "by_element": {"Al": {"coordination": 3.9, "bond_A": 1.882, "bader_charge_e": 2.49}, "Sc": {"coordination": 3.9, "bond_A": 2.064, "bader_charge_e": 1.87}, "B": {"coordination": 2.9, "bond_A": 1.505, "bader_charge_e": 2.25}, "N": {"coordination": 3.1, "bond_A": 1.828, "bader_charge_e": -2.27}}, "mean_stress_in_the_plane_GPa": -5.3}, "gap_eV": {"r²SCAN+rVV10": 3.06, "HSE06": 3.88}}}, "changes": {"from": "Al0.67Sc0.33N with B on 8.33% of the cation sites, as a (0001) film at 0% biaxial strain", "the barrier to uniform reversal by the layered hexagonal structure, in meV per formula unit": {"r²SCAN+rVV10": 141.8, "r²SCAN": 139.3, "PBEsol": 141.5, "LDA": 145.7, "HSE06": 137.8, "methods_agree_on_the_sign": "yes"}, "the barrier on the lowest free path found, in meV per formula unit": {"r²SCAN+rVV10": -12.8, "r²SCAN": -14.0, "PBEsol": -9.2, "LDA": -7.4, "HSE06": -11.7, "methods_agree_on_the_sign": "yes"}, "the polarisation that reverses by the layered hexagonal structure, in μC/cm²": {"r²SCAN+rVV10": 20.3, "r²SCAN": 20.4, "PBEsol": 21.5, "LDA": 22.7, "methods_agree_on_the_sign": "yes"}}, "r²SCAN+rVV10_structure_at_the_top_by_the_layered_hexagonal_structure": {"cell_A": [[9.443, 0.0, 0.0], [0.0, 10.904, 0.0], [0.0, 0.0, 9.61]], "fractional_positions": {"Al": "0.0075 0.0220 0.9649; 0.1661 0.2486 0.0095; 0.9946 0.1643 0.2364; 0.9945 0.0102 0.4781; 0.1618 0.2463 0.4449; 0.9875 0.1895 0.7020; 0.1658 0.9286 0.2350; 0.9865 0.4971 0.4840; 0.9906 0.6581 0.7125; 0.1656 0.9282 0.7136; 0.3388 0.1632 0.2214; 0.5075 0.4077 0.2369; 0.5096 0.2486 0.4860; 0.3392 0.4981 0.9786; 0.5065 0.7244 0.9473; 0.5116 0.9179 0.2250; 0.5071 0.7433 0.4988; 0.5180 0.9072 0.7240; 0.8296 0.2637 0.0002; 0.6684 0.1599 0.2029; 0.6816 0.9998 0.4864; 0.8228 0.2538 0.4364; 0.6786 0.1742 0.7439; 0.8479 0.9136 0.2089; 0.6868 0.4955 0.4906; 0.8290 0.7534 0.4866; 0.6831 0.6554 0.7114; 0.8499 0.9209 0.7344", "Sc": "0.1600 0.4269 0.2291; 0.0144 0.4594 0.9059; 0.1438 0.7498 0.9827; 0.1491 0.7579 0.4725; 0.3462 0.9896 0.9657; 0.5012 0.2628 0.9718; 0.3524 0.0034 0.4832; 0.3161 0.1795 0.7306; 0.5080 0.4279 0.7184; 0.3262 0.6705 0.2272; 0.3316 0.4915 0.4759; 0.3121 0.6622 0.7254; 0.6821 0.9911 0.9633; 0.8481 0.4380 0.2195; 0.8402 0.7284 0.9590; 0.6724 0.6673 0.2310", "B": "0.1452 0.4064 0.6709; 0.0027 0.6881 0.2452; 0.8337 0.4111 0.7295; 0.6648 0.4990 0.9827", "N": "0.0001 0.0057 0.2239; 0.1674 0.2340 0.2354; 0.9887 0.1741 0.4656; 0.1447 0.4080 0.4693; 0.0060 0.0226 0.7208; 0.1408 0.2815 0.7204; 0.9956 0.1872 0.9743; 0.1878 0.4097 0.0157; 0.0160 0.5577 0.2429; 0.1358 0.7630 0.2383; 0.9790 0.6588 0.5018; 0.1616 0.9397 0.4672; 0.9871 0.4736 0.6908; 0.1436 0.7670 0.7151; 0.0069 0.6352 0.9025; 0.1593 0.9287 0.9840; 0.3454 0.9983 0.2286; 0.5027 0.2448 0.2176; 0.3344 0.1864 0.4867; 0.5228 0.4112 0.4931; 0.3436 0.9899 0.7229; 0.5108 0.2497 0.7406; 0.3218 0.1689 0.9671; 0.5197 0.4443 0.9618; 0.3501 0.4919 0.2512; 0.4990 0.7605 0.2263; 0.3359 0.6751 0.4813; 0.5298 0.9056 0.5051; 0.2830 0.4776 0.7060; 0.5131 0.7302 0.7218; 0.3311 0.6620 0.9747; 0.5181 0.8856 0.9457; 0.6784 0.9936 0.2172; 0.8321 0.2471 0.2155; 0.6676 0.1618 0.4659; 0.8353 0.4151 0.4241; 0.6826 0.0070 0.7337; 0.8266 0.2767 0.7198; 0.6777 0.1704 0.9825; 0.8024 0.4276 0.9556; 0.6584 0.4925 0.2119; 0.8667 0.7498 0.2228; 0.6704 0.6618 0.4705; 0.8426 0.9162 0.4818; 0.7154 0.4934 0.6918; 0.8287 0.7562 0.7260; 0.6625 0.6332 0.9754; 0.8669 0.9118 0.9637"}}, "run_times": ["one route's r²SCAN+rVV10 relaxations and elastic bands in our DFT code, with starts and steps from PET-MAD (96 atoms): 2,052 s on 8 vCPUs (Intel Xeon).", "a search for paths with PET-MAD, and its r²SCAN+rVV10 saddles in our DFT code, 2 runs (96 atoms): 6,490 to 13,132 s each on 8 vCPUs (Intel Xeon).", "r²SCAN+rVV10 single points in our DFT code, with a search for lower electronic states and Bader charges (96 atoms): 339 s on 8 vCPUs (AMD EPYC).", "the phases, bands and saddle relaxed again in r²SCAN, in our DFT code, with steps from PET-MAD (96 atoms): 1,317 s on 8 vCPUs (Intel Xeon).", "r²SCAN single points in our DFT code, with a search for lower electronic states (96 atoms): 192 s on 8 vCPUs (AMD EPYC).", "the phases, bands and saddle relaxed again in PBEsol, in our DFT code, with steps from PET-MAD (96 atoms): 441 s on 8 vCPUs (Intel Xeon).", "PBEsol single points in our DFT code, with a search for lower electronic states (96 atoms): 185 s on 8 vCPUs (Intel Xeon).", "the phases, bands and saddle relaxed again in LDA, in our DFT code, with steps from PET-MAD (96 atoms): 1,373 s on 8 vCPUs (Intel Xeon).", "LDA single points in our DFT code, with a search for lower electronic states (96 atoms): 63 s on 8 vCPUs (Intel Xeon).", "HSE06 single points in our DFT code, with a search for lower electronic states (96 atoms): 661 s on 16 vCPUs (AMD EPYC).", "r²SCAN+rVV10 single points in our DFT code, with a search for lower electronic states and Berry phases (96 atoms): 841 s on 8 vCPUs (Intel Xeon).", "r²SCAN single points in our DFT code, with a search for lower electronic states and Berry phases (96 atoms): 414 s on 8 vCPUs (Intel Xeon).", "PBEsol single points in our DFT code, with a search for lower electronic states and Berry phases (96 atoms): 129 s on 8 vCPUs (AMD EPYC).", "LDA single points in our DFT code, with a search for lower electronic states and Berry phases (96 atoms): 139 s on 8 vCPUs (Intel Xeon)."]}